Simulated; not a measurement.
{"formula": "Sr3CrAs3", "space_group": "Cmce", "property": "electric field gradients and quadrupole couplings", "method": {"name": "r²SCAN+rVV10", "program": "dft", "known_error": "In our tests on 74 crystals, none a known magnet or with a U, 83 quadrupole couplings lay typically 10% from the measured ones, but small ones can be far off, and in four salts with nearly degenerate d orbitals Fe's Mössbauer splittings were mostly 1.6 to 3 times too large."}, "notes": ["The gradients are for atoms at rest. Vzz is the tensor's principal value of largest size. A coupling is the size of eQVzz/h, for the isotope's tabulated quadrupole moment Q (Stone, IAEA, INDC(NDS)-0833, 2021). A site's number counts its element's sites in the structure's order.", "The gradients are those of the magnetic state, whose order, uneven filling of the orbitals or slight distortion can give a site a gradient or an asymmetry that the structure's symmetry forbids. Where it makes a site's atoms differ, the largest is given. An NQR line leaves out the hyperfine field of that order, which would split it.", "The remaining notes are on the crystal's structure and ground state.", "r²SCAN puts the magnetic metals Cr, Fe and Co too low in energy beside many of their compounds, so one that has been made can seem unstable, most of all where that element is among its competing phases.", "r²SCAN+rVV10 can choose the wrong magnetic order, or give one to a crystal that really has none."], "caution": "Some of these results are doubtful; see the notes after them.", "structure": {"cell": {"a": 19.186, "b": 6.554, "c": 12.666}, "sites": [["Sr", "8f", 0, 0.1693, 0.1557], ["Sr", "16g", 0.1773, 0.1889, 0.869], ["Cr", "8d", 0.4192, 0, 0], ["As", "8f", 0, 0.2144, 0.4001], ["As", "16g", 0.158, 0.1976, 0.6187]], "relaxed_in": "r²SCAN+rVV10", "starting_structure": "a calculated one from the Alexandria database"}, "values": {"sites": {"Sr1": {"Vzz_1e21_V_per_m2": 2.91, "asymmetry": 0.72, "isotope": "87Sr", "quadrupole_coupling_size_MHz": 21.5, "highest_NQR_line_MHz": 3.42}, "Sr2": {"Vzz_1e21_V_per_m2": -2.07, "asymmetry": 0.77, "isotope": "87Sr", "quadrupole_coupling_size_MHz": 15.3, "highest_NQR_line_MHz": 2.42}, "Cr": {"Vzz_1e21_V_per_m2": 0.2, "asymmetry": 0.6, "isotope": "53Cr", "quadrupole_coupling_size_MHz": 0.741, "highest_NQR_line_MHz": 0.392}, "As1": {"Vzz_1e21_V_per_m2": -2.14, "asymmetry": 0.55, "Vzz_axis": "at 43° to its shortest bond (to Cr)", "isotope": "75As", "quadrupole_coupling_size_MHz": 16.1, "highest_NQR_line_MHz": 8.46}, "As2": {"Vzz_1e21_V_per_m2": 3.78, "asymmetry": 0.91, "Vzz_axis": "at 27° to its shortest bond (to Cr)", "isotope": "75As", "quadrupole_coupling_size_MHz": 28.4, "highest_NQR_line_MHz": 16.0}}}, "ground_state": {"method": "r²SCAN+rVV10", "program": "dft", "energy_above_hull_meV_per_atom": 28, "magnetic_order": "ferromagnetic"}, "notes_on_the_results": {"notes": ["By Löwdin's projections, As1's p orbital along the axis of Vzz holds 1.34 electrons, and the two across it 1.34 each on average; As2's p orbital along the axis of Vzz holds 1.28 electrons, and the two across it 1.39 each on average. These counts move charge from anions to cations, so they compare only between sites with like neighbours, and to about 0.03 electron. In our tests an imbalance of under 0.2 electron followed the gradient poorly.", "Where the asymmetry is near 1, Vzz's sign and axis say little.", "The remaining notes are on the crystal's structure and ground state.", "Calculated moments can open a gap as narrow as this crystal's in one that is really a metal, as r²SCAN's do in TaSe₂, though a real gap may also be wider."]}, "run_times": {"this_property": ["r²SCAN+rVV10 single point with electric field gradients (28 atoms, 48 k-points, spin-polarised): 79 s on 16 vCPUs (Intel Xeon).", "r²SCAN+rVV10 single point (28 atoms, 48 k-points, spin-polarised): 61 s on 16 vCPUs (AMD EPYC).", "Together these used 37 vCPU-minutes."]}}